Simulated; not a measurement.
{"material": "perovskite BaTiO₃ with 4 La for Ba and 4 Ga for Ti in 8 formula units, with its cations in a quasi-random order, stress-free", "wanted": "its permittivity, soft modes and gap, as a capacitor's dielectric", "series": ["perovskite ATiO₃ with 4 La for A and 4 Ga for Ti in 8 formula units, with its cations in a quasi-random order, stress-free: A changes", "perovskite BaTiO₃ with 4 La for Ba and 4 M for Ti in 8 formula units, with its cations in a quasi-random order, stress-free: M changes", "perovskite BaTiO₃ with 4 La for Ba in 8 formula units, made neutral, with its cations in a quasi-random order, stress-free: what makes it neutral changes", "perovskite BaTiO₃ with n times 1 La for Ba and 1 Ga for Ti, with its cations in a quasi-random order, stress-free: the share changes"], "method": "Plane-wave PAW DFT in VASP 6.6.1 (a patched build, r10), at 0 K and without spin, in a neutral periodic cell, Ba₄La₄Ti₄Ga₄O₂₄. It has a cutoff of 600 eV, mostly the GW potentials, a correction for Pulay stress, and 8 k-points, moved a quarter of a step off Γ. Its cations' order is the one in that cell whose pair correlations are nearest to a random alloy's. The learned potential PET-MAD searched for distortions from 34 shaken starts, and PBEsol relaxed its lowest 2 minima and went on from the lowest. As the cell repeats, its added La and Ga atoms form an endless network of sites under 4 Å apart. Each functional relaxed the atoms and the lattice itself, and went on downhill wherever a vibration at Γ was unstable, alone or with a strain, whose stiffness was taken from the learned potential. So only distortions with this cell's period were tried. Force constants are by central differences: along all 117 directions in PBEsol, and along the soft and polar ones (16 in r²SCAN+rVV10 and 17 in the LDA) in the others, with PBEsol's between the rest. Optical permittivities and Born charges are by perturbation theory, which VASP doesn't have for meta-GGAs. So each permittivity that is labelled r²SCAN+rVV10 has that functional's structure and forces, but PBEsol's optical part and Born charges on that structure. For fields of 1 MV/cm, the atoms are relaxed at fixed strain under the field's forces on their zero-field Born charges, with the symmetry that the field leaves. Gaps are on a finer mesh through Γ. A hybrid's is for the r²SCAN+rVV10 structure, as PBEsol's gap there plus the hybrid's change from it on a coarse mesh. The dielectric-dependent hybrid is PBE0 with its share of exact exchange set to 1 over PBEsol's mean optical permittivity there. In r²SCAN+rVV10 the force on an atom of Ga has a numerical ripple as it crosses the real-space grid. That was measured by sliding the whole crystal rigidly, at one k-point, and taken off the force constants, though some of it remains in the structure and in the values in a field. ", "definitions": "Permittivities are relative and at fixed strain, for one domain with classical ions at 0 K, and have no part from moving walls, hopping defects or carriers. a, b and c are the conventional axes of the ideal perovskite structure, as this cell deforms them. Where it shears them, values along a, b and c are along the three perpendicular directions that lie nearest to them. A mean is a third of the trace. A numerical range is for every force constant being 0.1 eV/Å² stiffer or softer, and a permittivity is given as over a value where a direction that carries a dipole is too flat to resolve. The permittivity between two fields is the change in electric displacement over the change in field, each applied to the relaxed cell. An axis's soft mode is the lowest transverse vibration that gives at least a tenth of the ions' permittivity along it, or else the one that gives most. Where several give about a tenth, a slight change in the forces can change which that is. A negative frequency is an imaginary one. A polar distortion is one that allows a polarisation which the ions on their ideal sites wouldn't, and may be only a dopant's off-centring. Shifts are from the nearest ideal sites, less the anions' mean shift. Their polarisation has no part from the electrons, and includes that of the atoms that move around a dopant or vacancy, which isn't ferroelectricity. Space groups hold within 0.012 Å, and coordinations are Hoppe's effective ones. A cell's framework is the bonds of the cations on Ti's sites, up to 1.3 times each one's mean length. The cell counts as its phase while it keeps most of the ideal framework's bonds, gains few others, and keeps roughly its shape, so it may be tilted, distorted, or rebuilt around a dopant.", "known_errors": ["Against measurements, where the first method is judged by marks that were set beforehand. In these checks alone, a cell with any polar distortion counts as having a 1/ε of 0, since none of the measured crystals is ferroelectric.", "1/ε of titanates and KTaO₃ at room temperature, in r²SCAN+rVV10, PBEsol and the LDA: 5 values are off by a mean 46%, 61% and 32%, or with signs −43%, −61% and −12% (mark 20%). That misses. Scored again afterwards, with each polar cell's own permittivity: 5 values are off by a mean 36%, 42% and 32%, or with signs −33%, −41% and −12%.", "1/ε of rutile, titanates and BaZrO₃ under 50 K, in r²SCAN+rVV10, PBEsol and the LDA: 6 values are off by a mean 32%, 49% and 31%, or with signs −27%, −49% and −2.7% (mark 20%). That misses.", "1/ε between undoped oxides or their axes, in r²SCAN+rVV10, PBEsol and the LDA: 20 changes are off by 23%, 24% and 26% of their mean size (mark 50%); the sign is right in 20, 20 and 20 of 20 (mark 80%). That passes. Scored again afterwards, with each polar cell's own permittivity: 20 changes are off by 24%, 26% and 26% of their mean size; the sign is right in 20, 19 and 20 of 20.", "1/ε with doping or alloying, in rutile, perovskites and MgO, where Al in rutile has only a sign, in r²SCAN+rVV10, PBEsol and the LDA: 7 changes are off by 132%, 122% and 136% of their mean size (mark 50%); the sign is right in 8, 5 and 7 of 10 (mark 80%). That misses. Scored again afterwards, with each polar cell's own permittivity: 7 changes are off by 62%, 72% and 63% of their mean size; the sign is right in 8, 6 and 7 of 10.", "Whether a crystal, alloy or strained film is ferroelectric when cold, in r²SCAN+rVV10, PBEsol and the LDA: it's right in 17, 15 and 17 of 19 (mark 80%). That passes.", "SrTiO₃'s permittivity between ±1 MV/cm at room temperature, from a fit that is probably extrapolated, and which of two directions in rutile a field lowers more, in r²SCAN+rVV10, PBEsol and the LDA: 1 value is off by 39%, 54% and 17%, or with signs 39%, 54% and 17% (mark 30%); the sign is right in 1, 1 and 1 of 1 (mark 100%). That misses.", "Undoped oxides' soft modes at room temperature, in r²SCAN+rVV10, PBEsol and the LDA: 11 values are off by a mean 17%, 27% and 15%, or with signs −14%, −27% and −9% (mark 15%). That misses.", "Undoped oxides' lattice constants at room temperature, in r²SCAN+rVV10, PBEsol and the LDA: 12 values are off by a mean 0.2%, 0.3% and 1.2%, or with signs −0.2%, −0.3% and −1.2% (mark 0.5%). That passes.", "Undoped oxides' optical permittivity, which for the first method is PBEsol's on its structure, in r²SCAN+rVV10, PBEsol and the LDA: 7 values are off by a mean 15%, 16% and 15%, or with signs 15%, 16% and 15% (mark 10%). That misses.", "Undoped oxides' gaps, mostly optical ones, in HSE06, the dielectric-dependent hybrid, r²SCAN+rVV10, PBEsol and the LDA: 18 values are off by a mean 8%, 6%, 29%, 42% and 40%, or with signs −2.6%, 3.0%, −29%, −42% and −40% (mark 10%); 11 changes are off by 38%, 20%, 38%, 48% and 43% of their mean size (mark 50%); the sign is right in 10, 11, 10, 9 and 10 of 11 (mark 80%). That passes.", "A ferroelectric cell's permittivity is that of one frozen domain. So a dopant or strain that makes it more polar can lower it here, and yet raise it at room temperature, by bringing the Curie point nearer. No such permittivity has a check against measurements.", "A finer k-mesh moved a soft mode's force constant by up to 0.1 eV/Å² in rutile, anatase and SrTiO₃, which is about 3% of a permittivity of 100, and 30% of one of 1,000. Equivalent axes can differ by as much. Four cases were repeated whole on finer meshes, which moved their gaps by under 1%.", "In the first 63 repeats in Quantum ESPRESSO, with other potentials, PBEsol's 1/ε differed by a median 3%. Soft crystals differed more: KTaO₃'s permittivity was about 330 here and 2,500 there, and BaO's 109 and 75.", "A doped cell is one arrangement, and not an average over them. So the arrangement, and the cell's shape, can decide the sign of a change, and of a trend with the share.", "The learned potential slightly favours polar forms. Of the first 135 cells that were searched again from another seed, two ended lower, by 1 and 4 meV per formula unit. "], "doubts": ["Some of these results are doubtful; see the notes after them."], "static_permittivity_along_a_b_c": {"r²SCAN+rVV10": [79.5, 79.5, 66.6], "PBEsol": [84.0, 84.0, 61.5], "LDA": [63.0, 63.0, 62.9]}, "mean_static_permittivity": {"r²SCAN+rVV10": 75.2, "PBEsol": 76.5, "LDA": 63.0}, "principal_static_permittivities": {"r²SCAN+rVV10": [63.1, 76.0, 86.5], "PBEsol": [58.4, 80.0, 91.0], "LDA": [56.8, 60.9, 71.2]}, "optical_permittivity_along_a_b_c": {"PBEsol on the r²SCAN+rVV10 structure": [5.67, 5.67, 5.69], "PBEsol": [5.64, 5.64, 5.69], "LDA": [5.62, 5.62, 5.68]}, "along b (the most polarisable axis in PBEsol)": {"static_permittivity's_numerical_range": {"r²SCAN+rVV10": [75.8, 83.8], "PBEsol": [79.5, 89.7], "LDA": [60.8, 65.6]}, "permittivity_between_fields_of_±1_MV_per_cm": {"r²SCAN+rVV10": 72.1, "PBEsol": 75.4, "LDA": 60.4}, "polarisation_gained_in_each_field_uC_per_cm2": {"r²SCAN+rVV10": [5.92, 6.67], "PBEsol": [6.11, 7.06], "LDA": [5.15, 5.37]}, "energy_stored_in_each_field_J_per_cm3": {"r²SCAN+rVV10": [2.79, 3.21], "PBEsol": [2.87, 3.37], "LDA": [2.51, 2.64]}}, "soft_mode_along_a_b_c_per_cm": {"r²SCAN+rVV10": [81, 81, 93], "PBEsol": [118, 118, 89], "LDA": [135, 135, 95]}, "its_share_of_the_ions'_permittivity": {"r²SCAN+rVV10": [0.13, 0.13, 0.21], "PBEsol": [0.22, 0.22, 0.16], "LDA": [0.16, 0.16, 0.17]}, "the_cell's_lowest_and_highest_optical_vibration_per_cm": {"PBEsol": [61, 773]}, "gap_eV": {"r²SCAN+rVV10": 2.85, "PBEsol": 2.49, "LDA": 2.45, "HSE06": 4.03, "dielectric-dependent hybrid": 4.09}, "dielectric-dependent_hybrid's_share_of_exact_exchange": 0.176, "space_group": {"r²SCAN+rVV10": "Cc, whose arrangement is itself polar", "PBEsol": "Cc, whose arrangement is itself polar", "LDA": "Cc, whose arrangement is itself polar"}, "a_b_c_A": {"r²SCAN+rVV10": [3.927, 3.927, 3.952], "PBEsol": [3.916, 3.916, 3.951], "LDA": [3.883, 3.883, 3.913]}, "angles_deg": {"r²SCAN+rVV10": [90.1, 90.1, 90.1], "PBEsol": [90.2, 90.2, 90.1], "LDA": [90.2, 90.2, 90.1]}, "volume_per_formula_unit_A3": {"r²SCAN+rVV10": 60.94, "PBEsol": 60.6, "LDA": 59.0}, "mean_polar_shift_of_Ti_along_a_b_c_A": {"r²SCAN+rVV10": [0.01, 0.01, 0.035], "PBEsol": [0.011, 0.011, 0.04], "LDA": [0.008, 0.008, 0.026]}, "polarisation_of_the_ions'_shifts_by_formal_charges_uC_per_cm2": {"r²SCAN+rVV10": 5.8, "PBEsol": 6.5, "LDA": 5.0}, "mean_angle_at_the_anions_that_join_octahedra_deg": {"r²SCAN+rVV10": 171.3, "PBEsol": 169.1, "LDA": 169.9}, "what_explains_them_in_r²SCAN+rVV10": {"by_element": {"Ba": {"mean_bond_A": 2.824, "shortest_bond_A": 2.706, "coordination": 11.7, "largest_shift_A": 0.05, "mean_PBEsol_born_charge_along_a_b_c_e": [2.86, 2.86, 2.91]}, "La": {"mean_bond_A": 2.692, "shortest_bond_A": 2.544, "coordination": 11.1, "largest_shift_A": 0.11, "mean_PBEsol_born_charge_along_a_b_c_e": [4.27, 4.27, 4.36]}, "Ti": {"mean_bond_A": 1.954, "shortest_bond_A": 1.913, "coordination": 5.9, "largest_shift_A": 0.06, "mean_PBEsol_born_charge_along_a_b_c_e": [6.24, 6.24, 6.16]}, "Ga": {"mean_bond_A": 1.99, "shortest_bond_A": 1.958, "coordination": 6.0, "largest_shift_A": 0.02, "mean_PBEsol_born_charge_along_a_b_c_e": [3.76, 3.76, 3.75]}, "O": {"largest_shift_A": 0.25, "mean_PBEsol_born_charge_along_a_b_c_e": [-2.85, -2.85, -2.86]}}, "framework's_bonds": {"ideal": 48, "lost": 0, "new": 0}, "valence_edge": {"over_the_mean_potential_at_the_oxygen_cores_eV": 122.03, "elements'_shares": {"O": 0.97}}, "conduction_edge": {"over_the_mean_potential_at_the_oxygen_cores_eV": 124.88, "elements'_shares": {"Ti": 0.87, "O": 0.09}}}, "changes": {"from": "perovskite BaTiO₃, stress-free", "1000 over the mean static permittivity": {"r²SCAN+rVV10": -7.2, "PBEsol": -4.8, "LDA": 4.7, "methods_agree_on_the_sign": "no"}, "the permittivity between fields of ±1 MV/cm along the most polarisable axis": {"r²SCAN+rVV10": 18.7, "PBEsol": 9.0, "LDA": -198.6, "methods_agree_on_the_sign": "no"}, "the gap, in eV": {"r²SCAN+rVV10": 0.1, "PBEsol": 0.17, "LDA": 0.32, "HSE06": 0.16, "dielectric-dependent hybrid": 0.21, "methods_agree_on_the_sign": "yes"}}, "r²SCAN+rVV10_structure": {"cell_A": [[7.854, -0.004, -0.01], [-0.004, 7.854, -0.01], [-0.01, -0.01, 7.904]], "fractional_positions": {"Ba": "0.9972 0.9965 0.9984; 0.9965 0.9972 0.4984; 0.9961 0.5042 0.0000; 0.5042 0.9961 0.5000", "La": "0.9918 0.5076 0.5073; 0.5076 0.9918 0.0073; 0.5056 0.5064 0.0064; 0.5064 0.5056 0.5064", "Ti": "0.2525 0.2508 0.2549; 0.2508 0.2525 0.7549; 0.2508 0.7497 0.7508; 0.7497 0.2508 0.2508", "Ga": "0.2505 0.7487 0.2511; 0.7487 0.2505 0.7511; 0.7501 0.7496 0.2510; 0.7496 0.7501 0.7510", "O": "0.2639 0.2516 0.9966; 0.9998 0.2725 0.2539; 0.2424 0.0054 0.2458; 0.2516 0.2639 0.4966; 0.0054 0.2424 0.7458; 0.2725 0.9998 0.7539; 0.2596 0.7490 0.9950; 0.0013 0.7238 0.2657; 0.2813 0.4960 0.2444; 0.2588 0.7323 0.5028; 0.0046 0.7552 0.7414; 0.2361 0.4991 0.7451; 0.7323 0.2588 0.0028; 0.4991 0.2361 0.2451; 0.7552 0.0046 0.2414; 0.7490 0.2596 0.4950; 0.4960 0.2813 0.7444; 0.7238 0.0013 0.7657; 0.7357 0.7434 0.9999; 0.4988 0.7638 0.2353; 0.7205 0.4972 0.2544; 0.7434 0.7357 0.4999; 0.4972 0.7205 0.7544; 0.7638 0.4988 0.7353"}}, "notes_on_the_results": {"doubts": ["In PBEsol the cell is polar, so its permittivity may be a frozen ferroelectric's, and far from that at room temperature."]}, "run_times": ["a search with the learned potential PET-MAD, 3 runs (20 to 40 atoms): 81 to 149 s each on 16 vCPUs (AMD EPYC).", "PBEsol relaxation in VASP, 3 runs (40 atoms): 727 to 1,277 s each on 32 vCPUs (AMD EPYC).", "PBEsol forces on displaced atoms in VASP, 7 runs (40 atoms): 2,139 to 3,043 s each on 32 vCPUs (AMD EPYC).", "r²SCAN+rVV10 relaxation in VASP, 2 runs (40 atoms): 1,439 to 1,668 s each on 32 vCPUs (AMD EPYC, Intel Xeon).", "PBEsol permittivity and Born charges by perturbation theory in VASP, 2 runs (40 atoms): 2,605 to 3,449 s each on 32 vCPUs (AMD EPYC).", "r²SCAN+rVV10 forces on displaced atoms in VASP, 5 runs (40 atoms): 1,191 to 2,146 s each on 32 vCPUs (AMD EPYC).", "r²SCAN+rVV10 forces on a crystal that slides across the grid in VASP, 5 runs (20 to 40 atoms): 327 to 2,911 s each on 16 vCPUs (AMD EPYC, Intel Xeon).", "r²SCAN+rVV10 relaxation under constant forces in VASP, 4 runs (40 atoms): 1,436 to 1,951 s each on 32 vCPUs (AMD EPYC).", "r²SCAN+rVV10 levels on a fine mesh in VASP (40 atoms): 1,929 s on 32 vCPUs (AMD EPYC).", "PBEsol relaxation under constant forces in VASP, 2 runs (40 atoms): 495 to 665 s each on 32 vCPUs (AMD EPYC).", "PBEsol levels on a fine mesh in VASP, 2 runs (40 atoms): 565 to 937 s each on 32 vCPUs (AMD EPYC).", "LDA relaxation in VASP (40 atoms): 455 s on 32 vCPUs (Intel Xeon).", "LDA forces on displaced atoms in VASP, 4 runs (40 atoms): 220 to 1,322 s each on 32 vCPUs (AMD EPYC, Intel Xeon).", "LDA permittivity and Born charges by perturbation theory in VASP (40 atoms): 2,170 s on 32 vCPUs (AMD EPYC).", "LDA relaxation under constant forces in VASP, 2 runs (40 atoms): 311 to 522 s each on 32 vCPUs (AMD EPYC).", "LDA levels on a fine mesh in VASP (40 atoms): 958 s on 32 vCPUs (AMD EPYC).", "HSE06 single point in VASP, 3 runs (20 to 40 atoms): 410 to 817 s each on 32 vCPUs (AMD EPYC).", "dielectric-dependent hybrid single point in VASP (40 atoms): 1,052 s on 32 vCPUs (AMD EPYC).", "PBEsol relaxation in VASP, 7 runs (20 atoms): 166 to 456 s each on 16 vCPUs (AMD EPYC, Intel Xeon).", "PBEsol forces on displaced atoms in VASP, 4 runs (20 atoms): 699 to 845 s each on 16 vCPUs (AMD EPYC).", "r²SCAN+rVV10 relaxation in VASP, 2 runs (20 atoms): 628 to 1,291 s each on 16 vCPUs (AMD EPYC).", "PBEsol permittivity and Born charges by perturbation theory in VASP, 2 runs (20 atoms): 640 to 1,120 s each on 16 vCPUs (AMD EPYC, Intel Xeon).", "r²SCAN+rVV10 forces on displaced atoms in VASP, 5 runs (20 atoms): 716 to 1,835 s each on 16 vCPUs (AMD EPYC).", "LDA relaxation in VASP, 2 runs (20 atoms): 128 to 174 s each on 16 vCPUs (AMD EPYC, Intel Xeon).", "LDA forces on displaced atoms in VASP, 3 runs (20 atoms): 175 to 547 s each on 16 vCPUs (AMD EPYC, Intel Xeon).", "PBEsol levels on a fine mesh in VASP, 2 runs (20 atoms): 291 to 323 s each on 16 vCPUs (AMD EPYC)."]}